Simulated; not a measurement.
{"material": "amorphous Al₀.₆Sm₀.₄O₁.₅ on GaN", "family": "amorphous insulators on GaN and silicon carbide", "design": {"channel": "GaN", "host": "Al", "guest": "Sm", "share": 0.4, "nitrogen": 0}, "what": "one periodic stack of amorphous Al₀.₆Sm₀.₄O₁.₅ and GaN(0001), with two interfaces", "formula": "Al29Ga120Sm19H18N120O81", "method": "Quenched from the melt with the learned potential PET-MAD, and partly relaxed in r²SCAN (our DFT code) with the channel's inner planes held. The barriers use this stack's line-up, HSE06 edges for the channel, and dielectric-dependent PBE0 edges for the vibrating glass. The channel is two mirrored halves, whose backs are capped with hydrogen and face each other across a gap.", "check_against_measurements": {"summary": "Barriers for holes were compared with 18 photoemission values from three groups, mostly of simple oxides on GaN. A change of insulator within one group's values was 0.63 eV off, against 1.03 eV for predicting no change, but among the metal oxides alone it was hardly better than predicting no change. Barriers for electrons failed the same check (1.6 eV off, no better than no change), and oxynitrides, the interface's own dipole and the other properties are unchecked.", "properties": {"barrier for holes": {"bar": "missed, with an error in a change of 0.63 eV, where 0.5 was allowed and predicting no change gives 1.03", "least_change_taken_as_resolved": "0.65 eV"}}, "failed": {"barrier for electrons": "an error in a change of 1.63 eV, against a bar of 0.50 and 1.60 for predicting no change"}}, "known_limit": "Against 12 measured cases on GaN and SiC, ten of this method's conduction edges were within about 0.8 eV, as often high as low. MgO's was about 3 eV too low, and that of an oxide of Al and Ti 1.5 eV too high. So a change in the barrier for electrons between insulators was no better than predicting none. Where our DFT code holds a lanthanide's 4f shell in the core, it uses pslibrary's PAW files with an added f projector. That projector was set by agreement with VASP, so a repeat in VASP isn't wholly independent.", "caveats": ["The learned potential treated Sm as Y. DFT has Sm with its 4f shell in the core, so the edges leave out any 4f levels.", "By our own rule, a cell is partly crystallised if its cations' strongest Bragg peak is over half a perfect crystal's. Glassy ones have 0.15 to 0.4 of it, and some lie between.", "The hybrid's gaps of these glasses can miss those of real films by about 2 eV either way. Silica's is 9.9 eV against a measured 8.9 (Afanas'ev and Stesmans, 2000), and MgO's barriers on GaN are 2.3 eV for holes and 0.1 for electrons, against a measured 1.2 and 2.8 (Supardan and colleagues, 2019)."], "against_photoemission": "This very pair wasn't compared. In the check's Al₂O₃ on GaN, the insulator's conduction edge over the channel's valence edge is 0.13 eV above the median of 3 series of measurements (whose values span 0.8 eV), and the barrier for holes is within 0.1 eV of the median of 2 series of measurements (whose values span 0.8 eV). In the check's Al₀.₆₄Ti₀.₃₆O₁.₆₈ on GaN, the insulator's conduction edge over the channel's valence edge is 1.55 eV above one group's measured value, and the barrier for holes is 0.66 eV above one group's measured value. This design may miss by another amount.", "quench_ps": 13.8, "partly_crystallised": false, "strongest_bragg_peak_of_the_cations": 0.236, "barriers_ev": {"electrons": 2.041, "holes": 0.997}, "r2scan_gap_at_one_k_point_ev": 2.009, "largest_force_left_ev_angstrom": 0.065, "structure_from_learned_potential": {"lattice_angstrom": [[9.567, 5.524, 0.0], [-9.567, 5.524, 0.0], [0.0, 0.0, 47.285]], "sites_fractional": [["Ga", 0.9934, 0.4967, 0.5941], ["Ga", 0.164, 0.83, 0.5913], ["Ga", 0.0045, 0.0044, 0.5935], ["Ga", 0.1683, 0.336, 0.5949], ["Ga", 0.3312, 0.6657, 0.5929], ["Ga", 0.3347, 0.1594, 0.593], ["Ga", 0.5011, 0.5023, 0.5942], ["Ga", 0.6644, 0.8409, 0.5943], ["Ga", 0.4945, 0.9969, 0.5941], ["Ga", 0.6659, 0.3343, 0.594], ["Ga", 0.8302, 0.6728, 0.5919], ["Ga", 0.8364, 0.1715, 0.5925], ["N", 0.1619, 0.6614, 0.5799], ["N", 0.3314, 0.9947, 0.5783], ["N", 0.1712, 0.171, 0.5804], ["N", 0.3342, 0.5003, 0.5803], ["N", 0.4979, 0.8333, 0.5797], ["N", 0.4993, 0.3326, 0.5805], ["N", 0.6626, 0.6731, 0.58], ["N", 0.8345, 0.0021, 0.5809], ["N", 0.6637, 0.1657, 0.5808], ["N", 0.83, 0.5026, 0.5803], ["N", 0.0007, 0.8365, 0.5786], ["N", 0.0025, 0.3354, 0.5795], ["Ga", 0.1659, 0.6656, 0.5385], ["Ga", 0.3334, 0.9995, 0.5378], ["Ga", 0.1675, 0.1677, 0.5389], ["Ga", 0.3335, 0.4996, 0.5389], ["Ga", 0.4999, 0.8334, 0.5385], ["Ga", 0.5, 0.3334, 0.5389], ["Ga", 0.6656, 0.6676, 0.5387], ["Ga", 0.8335, 0.9997, 0.5388], ["Ga", 0.6657, 0.1664, 0.5389], ["Ga", 0.8331, 0.5003, 0.5387], ["Ga", 0.0003, 0.8341, 0.538], ["Ga", 0.0011, 0.3339, 0.5385], ["N", 0.0, 0.5, 0.5249], ["N", 0.1667, 0.8333, 0.5249], ["N", 0.0, 0.0, 0.5249], ["N", 0.1667, 0.3333, 0.5249], ["N", 0.3333, 0.6667, 0.5249], ["N", 0.3333, 0.1667, 0.5249], ["N", 0.5, 0.5, 0.5249], ["N", 0.6667, 0.8333, 0.5249], ["N", 0.5, 0.0, 0.5249], ["N", 0.6667, 0.3333, 0.5249], ["N", 0.8333, 0.6667, 0.5249], ["N", 0.8333, 0.1667, 0.5249], ["Ga", 0.0, 0.5, 0.4835], ["Ga", 0.1667, 0.8333, 0.4835], ["Ga", 0.0, 0.0, 0.4835], ["Ga", 0.1667, 0.3333, 0.4835], ["Ga", 0.3333, 0.6667, 0.4835], ["Ga", 0.3333, 0.1667, 0.4835], ["Ga", 0.5, 0.5, 0.4835], ["Ga", 0.6667, 0.8333, 0.4835], ["Ga", 0.5, 0.0, 0.4835], ["Ga", 0.6667, 0.3333, 0.4835], ["Ga", 0.8333, 0.6667, 0.4835], ["Ga", 0.8333, 0.1667, 0.4835], ["N", 0.1667, 0.6667, 0.47], ["N", 0.3333, 1.0, 0.47], ["N", 0.1667, 0.1667, 0.47], ["N", 0.3333, 0.5, 0.47], ["N", 0.5, 0.8333, 0.47], ["N", 0.5, 0.3333, 0.47], ["N", 0.6667, 0.6667, 0.47], ["N", 0.8333, 1.0, 0.47], ["N", 0.6667, 0.1667, 0.47], ["N", 0.8333, 0.5, 0.47], ["N", 0.0, 0.8333, 0.47], ["N", 1.0, 0.3333, 0.47], ["Ga", 0.1667, 0.6667, 0.4286], ["Ga", 0.3333, 1.0, 0.4286], ["Ga", 0.1667, 0.1667, 0.4286], ["Ga", 0.3333, 0.5, 0.4286], ["Ga", 0.5, 0.8333, 0.4286], ["Ga", 0.5, 0.3333, 0.4286], ["Ga", 0.6667, 0.6667, 0.4286], ["Ga", 0.8333, 1.0, 0.4286], ["Ga", 0.6667, 0.1667, 0.4286], ["Ga", 0.8333, 0.5, 0.4286], ["Ga", 0.0, 0.8333, 0.4286], ["Ga", 1.0, 0.3333, 0.4286], ["N", 0.0, 0.5, 0.4151], ["N", 0.1667, 0.8333, 0.4151], ["N", 0.0, 0.0, 0.4151], ["N", 0.1667, 0.3333, 0.4151], ["N", 0.3333, 0.6667, 0.4151], ["N", 0.3333, 0.1667, 0.4151], ["N", 0.5, 0.5, 0.4151], ["N", 0.6667, 0.8333, 0.4151], ["N", 0.5, 0.0, 0.4151], ["N", 0.6667, 0.3333, 0.4151], ["N", 0.8333, 0.6667, 0.4151], ["N", 0.8333, 0.1667, 0.4151], ["Ga", 0.0, 0.5, 0.3737], ["Ga", 0.1667, 0.8333, 0.3737], ["Ga", 0.0, 0.0, 0.3737], ["Ga", 0.1667, 0.3333, 0.3737], ["Ga", 0.3333, 0.6667, 0.3737], ["Ga", 0.3333, 0.1667, 0.3737], ["Ga", 0.5, 0.5, 0.3737], ["Ga", 0.6667, 0.8333, 0.3737], ["Ga", 0.5, 0.0, 0.3737], ["Ga", 0.6667, 0.3333, 0.3737], ["Ga", 0.8333, 0.6667, 0.3737], ["Ga", 0.8333, 0.1667, 0.3737], ["N", 0.1667, 0.6667, 0.3601], ["N", 0.3333, 1.0, 0.3601], ["N", 0.1667, 0.1667, 0.3601], ["N", 0.3333, 0.5, 0.3601], ["N", 0.5, 0.8333, 0.3601], ["N", 0.5, 0.3333, 0.3601], ["N", 0.6667, 0.6667, 0.3601], ["N", 0.8333, 1.0, 0.3601], ["N", 0.6667, 0.1667, 0.3601], ["N", 0.8333, 0.5, 0.3601], ["N", 0.0, 0.8333, 0.3601], ["N", 1.0, 0.3333, 0.3601], ["H", 0.3333, 1.0, 0.3386], ["H", 0.1667, 0.1667, 0.3386], ["H", 0.3333, 0.5, 0.3386], ["H", 0.5, 0.8333, 0.3386], ["H", 0.6667, 0.6667, 0.3386], ["H", 0.6667, 0.1667, 0.3386], ["H", 0.8333, 0.5, 0.3386], ["H", 0.0, 0.8333, 0.3386], ["H", 1.0, 0.3333, 0.3386], ["Ga", 0.0037, 0.5033, 0.9986], ["Ga", 0.169, 0.8327, 0.0004], ["Ga", 0.0027, 0.9977, 0.0027], ["Ga", 0.1761, 0.3334, 0.998], ["Ga", 0.3418, 0.6694, 0.9996], ["Ga", 0.3359, 0.1642, 0.0004], ["Ga", 0.5053, 0.4945, 0.9978], ["Ga", 0.6705, 0.8302, 0.9994], ["Ga", 0.5052, 0.997, 0.0004], ["Ga", 0.6729, 0.3289, 0.9999], ["Ga", 0.8406, 0.6643, 0.9985], ["Ga", 0.8375, 0.1661, 0.0076], ["N", 0.1727, 0.6673, 0.0132], ["N", 0.3377, 0.9986, 0.013], ["N", 0.1705, 0.1678, 0.0141], ["N", 0.3405, 0.5002, 0.0126], ["N", 0.5065, 0.8322, 0.0144], ["N", 0.5043, 0.3285, 0.0132], ["N", 0.6713, 0.6627, 0.0117], ["N", 0.8349, 0.9976, 0.0144], ["N", 0.6697, 0.1633, 0.0151], ["N", 0.8371, 0.4976, 0.0137], ["N", 0.0014, 0.8294, 0.0147], ["N", 0.0072, 0.3351, 0.0117], ["Ga", 0.168, 0.6672, 0.0545], ["Ga", 0.3336, 0.9998, 0.0548], ["Ga", 0.1678, 0.1677, 0.0551], ["Ga", 0.3352, 0.5006, 0.0541], ["Ga", 0.5006, 0.8328, 0.055], ["Ga", 0.5005, 0.3331, 0.0545], ["Ga", 0.6672, 0.6654, 0.0539], ["Ga", 0.8328, 0.9976, 0.0561], ["Ga", 0.6652, 0.1665, 0.0561], ["Ga", 0.8339, 0.5002, 0.0546], ["Ga", 0.9997, 0.8315, 0.0553], ["Ga", 0.0035, 0.3363, 0.055], ["N", 0.0, 0.5, 0.0685], ["N", 0.1667, 0.8333, 0.0685], ["N", 0.0, 0.0, 0.0685], ["N", 0.1667, 0.3333, 0.0685], ["N", 0.3333, 0.6667, 0.0685], ["N", 0.3333, 0.1667, 0.0685], ["N", 0.5, 0.5, 0.0685], ["N", 0.6667, 0.8333, 0.0685], ["N", 0.5, 0.0, 0.0685], ["N", 0.6667, 0.3333, 0.0685], ["N", 0.8333, 0.6667, 0.0685], ["N", 0.8333, 0.1667, 0.0685], ["Ga", 0.0, 0.5, 0.1098], ["Ga", 0.1667, 0.8333, 0.1098], ["Ga", 0.0, 0.0, 0.1098], ["Ga", 0.1667, 0.3333, 0.1098], ["Ga", 0.3333, 0.6667, 0.1098], ["Ga", 0.3333, 0.1667, 0.1098], ["Ga", 0.5, 0.5, 0.1098], ["Ga", 0.6667, 0.8333, 0.1098], ["Ga", 0.5, 0.0, 0.1098], ["Ga", 0.6667, 0.3333, 0.1098], ["Ga", 0.8333, 0.6667, 0.1098], ["Ga", 0.8333, 0.1667, 0.1098], ["N", 0.1667, 0.6667, 0.1234], ["N", 0.3333, 1.0, 0.1234], ["N", 0.1667, 0.1667, 0.1234], ["N", 0.3333, 0.5, 0.1234], ["N", 0.5, 0.8333, 0.1234], ["N", 0.5, 0.3333, 0.1234], ["N", 0.6667, 0.6667, 0.1234], ["N", 0.8333, 1.0, 0.1234], ["N", 0.6667, 0.1667, 0.1234], ["N", 0.8333, 0.5, 0.1234], ["N", 0.0, 0.8333, 0.1234], ["N", 1.0, 0.3333, 0.1234], ["Ga", 0.1667, 0.6667, 0.1648], ["Ga", 0.3333, 1.0, 0.1648], ["Ga", 0.1667, 0.1667, 0.1648], ["Ga", 0.3333, 0.5, 0.1648], ["Ga", 0.5, 0.8333, 0.1648], ["Ga", 0.5, 0.3333, 0.1648], ["Ga", 0.6667, 0.6667, 0.1648], ["Ga", 0.8333, 1.0, 0.1648], ["Ga", 0.6667, 0.1667, 0.1648], ["Ga", 0.8333, 0.5, 0.1648], ["Ga", 0.0, 0.8333, 0.1648], ["Ga", 1.0, 0.3333, 0.1648], ["N", 0.0, 0.5, 0.1783], ["N", 0.1667, 0.8333, 0.1783], ["N", 0.0, 0.0, 0.1783], ["N", 0.1667, 0.3333, 0.1783], ["N", 0.3333, 0.6667, 0.1783], ["N", 0.3333, 0.1667, 0.1783], ["N", 0.5, 0.5, 0.1783], ["N", 0.6667, 0.8333, 0.1783], ["N", 0.5, 0.0, 0.1783], ["N", 0.6667, 0.3333, 0.1783], ["N", 0.8333, 0.6667, 0.1783], ["N", 0.8333, 0.1667, 0.1783], ["Ga", 0.0, 0.5, 0.2197], ["Ga", 0.1667, 0.8333, 0.2197], ["Ga", 0.0, 0.0, 0.2197], ["Ga", 0.1667, 0.3333, 0.2197], ["Ga", 0.3333, 0.6667, 0.2197], ["Ga", 0.3333, 0.1667, 0.2197], ["Ga", 0.5, 0.5, 0.2197], ["Ga", 0.6667, 0.8333, 0.2197], ["Ga", 0.5, 0.0, 0.2197], ["Ga", 0.6667, 0.3333, 0.2197], ["Ga", 0.8333, 0.6667, 0.2197], ["Ga", 0.8333, 0.1667, 0.2197], ["N", 0.1667, 0.6667, 0.2332], ["N", 0.3333, 1.0, 0.2332], ["N", 0.1667, 0.1667, 0.2332], ["N", 0.3333, 0.5, 0.2332], ["N", 0.5, 0.8333, 0.2332], ["N", 0.5, 0.3333, 0.2332], ["N", 0.6667, 0.6667, 0.2332], ["N", 0.8333, 1.0, 0.2332], ["N", 0.6667, 0.1667, 0.2332], ["N", 0.8333, 0.5, 0.2332], ["N", 0.0, 0.8333, 0.2332], ["N", 1.0, 0.3333, 0.2332], ["H", 0.3333, 1.0, 0.2548], ["H", 0.1667, 0.1667, 0.2548], ["H", 0.3333, 0.5, 0.2548], ["H", 0.5, 0.8333, 0.2548], ["H", 0.6667, 0.6667, 0.2548], ["H", 0.6667, 0.1667, 0.2548], ["H", 0.8333, 0.5, 0.2548], ["H", 0.0, 0.8333, 0.2548], ["H", 1.0, 0.3333, 0.2548], ["Al", 0.5031, 0.6594, 0.7126], ["O", 0.3647, 0.2032, 0.8364], ["Al", 0.2533, 0.806, 0.8423], ["O", 0.9476, 0.1876, 0.81], ["O", 0.2056, 0.541, 0.7028], ["Sm", 0.2274, 0.1973, 0.6572], ["O", 0.1985, 0.8926, 0.8687], ["Sm", 0.2574, 0.5451, 0.863], ["O", 0.0038, 0.8558, 0.7824], ["O", 0.6682, 0.2964, 0.905], ["O", 0.0298, 0.5366, 0.9606], ["Sm", 0.2686, 0.7512, 0.7188], ["O", 0.5204, 0.9068, 0.7888], ["O", 0.0018, 0.9904, 0.9646], ["O", 0.8531, 0.6788, 0.8481], ["Al", 0.9386, 0.0733, 0.8378], ["O", 0.1384, 0.1965, 0.6983], ["O", 0.6866, 0.7288, 0.7138], ["O", 0.6467, 0.8802, 0.6357], ["O", 0.3338, 0.9628, 0.8182], ["O", 0.786, 0.1584, 0.8813], ["O", 0.4555, 0.7471, 0.7378], ["Sm", 0.8638, 0.5825, 0.7038], ["O", 0.6965, 0.3085, 0.9625], ["Al", 0.9594, 0.2304, 0.894], ["O", 0.098, 0.0001, 0.9139], ["O", 0.7278, 0.8352, 0.7684], ["O", 0.3462, 0.1264, 0.631], ["Sm", 0.8042, 0.7754, 0.8093], ["O", 0.6342, 0.5527, 0.8004], ["Al", 0.9571, 0.0914, 0.7054], ["Sm", 0.1916, 0.0934, 0.8729], ["Al", 0.0889, 0.5618, 0.7857], ["O", 0.2208, 0.4125, 0.8264], ["O", 0.0324, 0.0106, 0.6323], ["O", 0.1503, 0.8281, 0.6309], ["Al", 0.4758, 0.1359, 0.8278], ["O", 0.058, 0.0135, 0.8313], ["O", 0.1785, 0.3462, 0.6345], ["Al", 0.5215, 0.8394, 0.9467], ["O", 0.0903, 0.632, 0.753], ["O", 0.7749, 0.8396, 0.8878], ["O", 0.6412, 0.5585, 0.8986], ["O", 0.3706, 0.6941, 0.9609], ["Al", 0.7505, 0.0482, 0.6551], ["Sm", 0.7322, 0.1436, 0.7897], ["O", 0.3032, 0.1535, 0.9605], ["O", 0.926, 0.6857, 0.905], ["O", 0.4992, 0.7199, 0.6783], ["O", 0.8377, 0.9952, 0.6784], ["O", 0.9362, 0.5469, 0.8024], ["O", 0.4295, 0.4773, 0.7199], ["O", 0.6775, 0.3432, 0.6345], ["O", 0.2257, 0.7045, 0.8065], ["O", 0.8984, 0.1571, 0.9289], ["Al", 0.026, 0.6821, 0.9432], ["O", 0.3345, 0.8439, 0.6761], ["O", 0.6747, 0.8406, 0.9605], ["O", 0.3621, 0.3183, 0.9078], ["O", 0.9631, 0.9509, 0.7244], ["Sm", 0.6912, 0.149, 0.9315], ["O", 0.3857, 0.7784, 0.8565], ["O", 0.7981, 0.3951, 0.85], ["Al", 0.0557, 0.7718, 0.7564], ["Sm", 0.7261, 0.4444, 0.7751], ["Sm", 0.1916, 0.043, 0.7959], ["Sm", 0.1968, 0.5247, 0.9328], ["Sm", 0.421, 0.411, 0.8181], ["O", 0.3748, 0.579, 0.9052], ["O", 0.7035, 0.155, 0.6746], ["Al", 0.7939, 0.6936, 0.8824], ["O", 0.4457, 0.2991, 0.6775], ["Sm", 0.179, 0.3727, 0.7304], ["O", 0.0903, 0.7935, 0.7184], ["O", 0.5691, 0.1066, 0.8536], ["O", 0.8155, 0.3194, 0.7634], ["O", 0.2559, 0.9004, 0.7632], ["O", 0.4456, 0.5113, 0.8571], ["O", 0.1523, 0.6933, 0.9171], ["O", 0.4545, 0.9561, 0.6323], ["O", 0.3262, 0.6633, 0.6321], ["O", 0.8595, 0.649, 0.9596], ["O", 0.2151, 0.3557, 0.9594], ["Al", 0.9145, 0.559, 0.8392], ["O", 0.8566, 0.6671, 0.7475], ["Al", 0.5751, 0.4028, 0.652], ["Sm", 0.7605, 0.2331, 0.7198], ["O", 0.0174, 0.144, 0.8713], ["Al", 0.1495, 0.9999, 0.9481], ["Al", 0.0083, 0.8467, 0.6432], ["O", 0.7652, 0.9337, 0.8328], ["Al", 0.8118, 0.8008, 0.7405], ["O", 0.8421, 0.7246, 0.629], ["Al", 0.3071, 0.9587, 0.6503], ["Al", 0.0892, 0.7361, 0.8874], ["Al", 0.5353, 0.412, 0.7061], ["Al", 0.3466, 0.8636, 0.7892], ["O", 0.8392, 0.1881, 0.6314], ["O", 0.5907, 0.9246, 0.9143], ["O", 0.6705, 0.5266, 0.68], ["O", 0.8861, 0.4178, 0.6852], ["Al", 0.0645, 0.9115, 0.6999], ["O", 0.2267, 0.2495, 0.7836], ["O", 0.5318, 0.9926, 0.9626], ["Sm", 0.8571, 0.9429, 0.9279], ["O", 0.5065, 0.4477, 0.9594], ["Sm", 0.7083, 0.7421, 0.6641], ["Sm", 0.1538, 0.5049, 0.6568], ["Sm", 0.6933, 0.4661, 0.9338], ["Al", 0.4483, 0.809, 0.6526], ["Al", 0.4622, 0.4923, 0.8932], ["O", 0.9311, 0.7854, 0.6777], ["O", 0.6768, 0.0449, 0.7462], ["Al", 0.1183, 0.3101, 0.7986], ["O", 0.1253, 0.4308, 0.7739], ["O", 0.5839, 0.2276, 0.799], ["Al", 0.8127, 0.32, 0.6522], ["O", 0.0877, 0.6389, 0.8561], ["O", 0.5336, 0.5095, 0.6322], ["O", 0.1468, 0.8466, 0.9612], ["O", 0.1929, 0.9907, 0.6745], ["O", 0.0857, 0.4058, 0.8944], ["Al", 0.3421, 0.3187, 0.9445], ["Sm", 0.6135, 0.9168, 0.8683], ["Al", 0.7059, 0.2555, 0.8711], ["O", 0.6534, 0.3896, 0.7278], ["O", 0.9702, 0.4665, 0.6329], ["O", 0.952, 0.2243, 0.7239], ["Al", 0.5941, 0.8737, 0.7587]]}, "structure_after_r2scan": {"lattice_angstrom": [[9.567, 5.524, 0.0], [-9.567, 5.524, 0.0], [0.0, 0.0, 47.285]], "sites_fractional": [["Ga", 0.9917, 0.4973, 0.593], ["Ga", 0.1611, 0.8292, 0.5903], ["Ga", 0.0015, 0.0029, 0.5931], ["Ga", 0.1654, 0.3374, 0.5947], ["Ga", 0.3298, 0.6659, 0.5913], ["Ga", 0.3331, 0.1598, 0.5923], ["Ga", 0.498, 0.5004, 0.5936], ["Ga", 0.6617, 0.8414, 0.5937], ["Ga", 0.4928, 0.9972, 0.5934], ["Ga", 0.6645, 0.3348, 0.5932], ["Ga", 0.831, 0.6729, 0.5925], ["Ga", 0.835, 0.1717, 0.5924], ["N", 0.1602, 0.6613, 0.579], ["N", 0.3297, 0.9949, 0.5779], ["N", 0.169, 0.1715, 0.5804], ["N", 0.3323, 0.4996, 0.5797], ["N", 0.4967, 0.8343, 0.5789], ["N", 0.498, 0.3323, 0.5798], ["N", 0.662, 0.6728, 0.5804], ["N", 0.8325, 0.0023, 0.5805], ["N", 0.6625, 0.1659, 0.5805], ["N", 0.8282, 0.503, 0.5796], ["N", 0.9984, 0.8366, 0.578], ["N", 0.0003, 0.3351, 0.5791], ["Ga", 0.1655, 0.6655, 0.5381], ["Ga", 0.3333, 0.9995, 0.5376], ["Ga", 0.1672, 0.1679, 0.539], ["Ga", 0.3331, 0.4992, 0.5387], ["Ga", 0.4999, 0.8337, 0.5382], ["Ga", 0.4999, 0.3333, 0.5387], ["Ga", 0.6658, 0.6677, 0.539], ["Ga", 0.8333, 0.9999, 0.5388], ["Ga", 0.6656, 0.1664, 0.5389], ["Ga", 0.8328, 0.5006, 0.5385], ["Ga", 0.9997, 0.8339, 0.5378], ["Ga", 0.0009, 0.3339, 0.5384], ["N", 0.0, 0.5, 0.5249], ["N", 0.1667, 0.8333, 0.5249], ["N", 0.0, 0.0, 0.5249], ["N", 0.1667, 0.3333, 0.5249], ["N", 0.3333, 0.6667, 0.5249], ["N", 0.3333, 0.1667, 0.5249], ["N", 0.5, 0.5, 0.5249], ["N", 0.6667, 0.8333, 0.5249], ["N", 0.5, 0.0, 0.5249], ["N", 0.6667, 0.3333, 0.5249], ["N", 0.8333, 0.6667, 0.5249], ["N", 0.8333, 0.1667, 0.5249], ["Ga", 0.0, 0.5, 0.4835], ["Ga", 0.1667, 0.8333, 0.4835], ["Ga", 0.0, 0.0, 0.4835], ["Ga", 0.1667, 0.3333, 0.4835], ["Ga", 0.3333, 0.6667, 0.4835], ["Ga", 0.3333, 0.1667, 0.4835], ["Ga", 0.5, 0.5, 0.4835], ["Ga", 0.6667, 0.8333, 0.4835], ["Ga", 0.5, 0.0, 0.4835], ["Ga", 0.6667, 0.3333, 0.4835], ["Ga", 0.8333, 0.6667, 0.4835], ["Ga", 0.8333, 0.1667, 0.4835], ["N", 0.1667, 0.6667, 0.47], ["N", 0.3333, 1.0, 0.47], ["N", 0.1667, 0.1667, 0.47], ["N", 0.3333, 0.5, 0.47], ["N", 0.5, 0.8333, 0.47], ["N", 0.5, 0.3333, 0.47], ["N", 0.6667, 0.6667, 0.47], ["N", 0.8333, 1.0, 0.47], ["N", 0.6667, 0.1667, 0.47], ["N", 0.8333, 0.5, 0.47], ["N", 0.0, 0.8333, 0.47], ["N", 1.0, 0.3333, 0.47], ["Ga", 0.1667, 0.6667, 0.4286], ["Ga", 0.3333, 1.0, 0.4286], ["Ga", 0.1667, 0.1667, 0.4286], ["Ga", 0.3333, 0.5, 0.4286], ["Ga", 0.5, 0.8333, 0.4286], ["Ga", 0.5, 0.3333, 0.4286], ["Ga", 0.6667, 0.6667, 0.4286], ["Ga", 0.8333, 1.0, 0.4286], ["Ga", 0.6667, 0.1667, 0.4286], ["Ga", 0.8333, 0.5, 0.4286], ["Ga", 0.0, 0.8333, 0.4286], ["Ga", 1.0, 0.3333, 0.4286], ["N", 0.0, 0.5, 0.4151], ["N", 0.1667, 0.8333, 0.4151], ["N", 0.0, 0.0, 0.4151], ["N", 0.1667, 0.3333, 0.4151], ["N", 0.3333, 0.6667, 0.4151], ["N", 0.3333, 0.1667, 0.4151], ["N", 0.5, 0.5, 0.4151], ["N", 0.6667, 0.8333, 0.4151], ["N", 0.5, 0.0, 0.4151], ["N", 0.6667, 0.3333, 0.4151], ["N", 0.8333, 0.6667, 0.4151], ["N", 0.8333, 0.1667, 0.4151], ["Ga", 0.0, 0.5, 0.3737], ["Ga", 0.1667, 0.8333, 0.3737], ["Ga", 0.0, 0.0, 0.3737], ["Ga", 0.1667, 0.3333, 0.3737], ["Ga", 0.3333, 0.6667, 0.3737], ["Ga", 0.3333, 0.1667, 0.3737], ["Ga", 0.5, 0.5, 0.3737], ["Ga", 0.6667, 0.8333, 0.3737], ["Ga", 0.5, 0.0, 0.3737], ["Ga", 0.6667, 0.3333, 0.3737], ["Ga", 0.8333, 0.6667, 0.3737], ["Ga", 0.8333, 0.1667, 0.3737], ["N", 0.1667, 0.6667, 0.3601], ["N", 0.3333, 1.0, 0.3601], ["N", 0.1667, 0.1667, 0.3601], ["N", 0.3333, 0.5, 0.3601], ["N", 0.5, 0.8333, 0.3601], ["N", 0.5, 0.3333, 0.3601], ["N", 0.6667, 0.6667, 0.3601], ["N", 0.8333, 1.0, 0.3601], ["N", 0.6667, 0.1667, 0.3601], ["N", 0.8333, 0.5, 0.3601], ["N", 0.0, 0.8333, 0.3601], ["N", 1.0, 0.3333, 0.3601], ["H", 0.3333, 1.0, 0.3386], ["H", 0.1667, 0.1667, 0.3386], ["H", 0.3333, 0.5, 0.3386], ["H", 0.5, 0.8333, 0.3386], ["H", 0.6667, 0.6667, 0.3386], ["H", 0.6667, 0.1667, 0.3386], ["H", 0.8333, 0.5, 0.3386], ["H", 0.0, 0.8333, 0.3386], ["H", 1.0, 0.3333, 0.3386], ["Ga", 0.0014, 0.5044, 0.0006], ["Ga", 0.1692, 0.8358, 0.0017], ["Ga", 0.0008, 0.999, 0.0028], ["Ga", 0.1735, 0.3334, 0.999], ["Ga", 0.3389, 0.6696, 0.9999], ["Ga", 0.3346, 0.1657, 0.0003], ["Ga", 0.5024, 0.4957, 0.9979], ["Ga", 0.6677, 0.8306, 0.9996], ["Ga", 0.5025, 0.9973, 0.001], ["Ga", 0.6705, 0.331, 0.9999], ["Ga", 0.8396, 0.6672, 0.9993], ["Ga", 0.8356, 0.1667, 0.0071], ["N", 0.1719, 0.6697, 0.014], ["N", 0.3371, 0.0017, 0.0136], ["N", 0.1695, 0.1682, 0.0144], ["N", 0.3385, 0.5011, 0.013], ["N", 0.5043, 0.8324, 0.0148], ["N", 0.5021, 0.3301, 0.0133], ["N", 0.6692, 0.6634, 0.012], ["N", 0.8328, 0.9983, 0.0145], ["N", 0.6684, 0.1649, 0.0149], ["N", 0.8342, 0.4991, 0.0143], ["N", 0.0009, 0.8317, 0.0152], ["N", 0.0053, 0.3355, 0.0124], ["Ga", 0.1682, 0.6677, 0.0549], ["Ga", 0.3337, 0.0005, 0.055], ["Ga", 0.1678, 0.1676, 0.0552], ["Ga", 0.335, 0.5008, 0.0542], ["Ga", 0.5003, 0.8328, 0.0551], ["Ga", 0.5001, 0.3333, 0.0545], ["Ga", 0.6667, 0.6654, 0.054], ["Ga", 0.8325, 0.9978, 0.056], ["Ga", 0.6651, 0.1666, 0.0559], ["Ga", 0.8331, 0.5003, 0.0549], ["Ga", 0.9995, 0.8319, 0.0556], ["Ga", 0.003, 0.3358, 0.0552], ["N", 0.0, 0.5, 0.0685], ["N", 0.1667, 0.8333, 0.0685], ["N", 0.0, 0.0, 0.0685], ["N", 0.1667, 0.3333, 0.0685], ["N", 0.3333, 0.6667, 0.0685], ["N", 0.3333, 0.1667, 0.0685], ["N", 0.5, 0.5, 0.0685], ["N", 0.6667, 0.8333, 0.0685], ["N", 0.5, 0.0, 0.0685], ["N", 0.6667, 0.3333, 0.0685], ["N", 0.8333, 0.6667, 0.0685], ["N", 0.8333, 0.1667, 0.0685], ["Ga", 0.0, 0.5, 0.1098], ["Ga", 0.1667, 0.8333, 0.1098], ["Ga", 0.0, 0.0, 0.1098], ["Ga", 0.1667, 0.3333, 0.1098], ["Ga", 0.3333, 0.6667, 0.1098], ["Ga", 0.3333, 0.1667, 0.1098], ["Ga", 0.5, 0.5, 0.1098], ["Ga", 0.6667, 0.8333, 0.1098], ["Ga", 0.5, 0.0, 0.1098], ["Ga", 0.6667, 0.3333, 0.1098], ["Ga", 0.8333, 0.6667, 0.1098], ["Ga", 0.8333, 0.1667, 0.1098], ["N", 0.1667, 0.6667, 0.1234], ["N", 0.3333, 1.0, 0.1234], ["N", 0.1667, 0.1667, 0.1234], ["N", 0.3333, 0.5, 0.1234], ["N", 0.5, 0.8333, 0.1234], ["N", 0.5, 0.3333, 0.1234], ["N", 0.6667, 0.6667, 0.1234], ["N", 0.8333, 1.0, 0.1234], ["N", 0.6667, 0.1667, 0.1234], ["N", 0.8333, 0.5, 0.1234], ["N", 0.0, 0.8333, 0.1234], ["N", 1.0, 0.3333, 0.1234], ["Ga", 0.1667, 0.6667, 0.1648], ["Ga", 0.3333, 1.0, 0.1648], ["Ga", 0.1667, 0.1667, 0.1648], ["Ga", 0.3333, 0.5, 0.1648], ["Ga", 0.5, 0.8333, 0.1648], ["Ga", 0.5, 0.3333, 0.1648], ["Ga", 0.6667, 0.6667, 0.1648], ["Ga", 0.8333, 1.0, 0.1648], ["Ga", 0.6667, 0.1667, 0.1648], ["Ga", 0.8333, 0.5, 0.1648], ["Ga", 0.0, 0.8333, 0.1648], ["Ga", 1.0, 0.3333, 0.1648], ["N", 0.0, 0.5, 0.1783], ["N", 0.1667, 0.8333, 0.1783], ["N", 0.0, 0.0, 0.1783], ["N", 0.1667, 0.3333, 0.1783], ["N", 0.3333, 0.6667, 0.1783], ["N", 0.3333, 0.1667, 0.1783], ["N", 0.5, 0.5, 0.1783], ["N", 0.6667, 0.8333, 0.1783], ["N", 0.5, 0.0, 0.1783], ["N", 0.6667, 0.3333, 0.1783], ["N", 0.8333, 0.6667, 0.1783], ["N", 0.8333, 0.1667, 0.1783], ["Ga", 0.0, 0.5, 0.2197], ["Ga", 0.1667, 0.8333, 0.2197], ["Ga", 0.0, 0.0, 0.2197], ["Ga", 0.1667, 0.3333, 0.2197], ["Ga", 0.3333, 0.6667, 0.2197], ["Ga", 0.3333, 0.1667, 0.2197], ["Ga", 0.5, 0.5, 0.2197], ["Ga", 0.6667, 0.8333, 0.2197], ["Ga", 0.5, 0.0, 0.2197], ["Ga", 0.6667, 0.3333, 0.2197], ["Ga", 0.8333, 0.6667, 0.2197], ["Ga", 0.8333, 0.1667, 0.2197], ["N", 0.1667, 0.6667, 0.2332], ["N", 0.3333, 1.0, 0.2332], ["N", 0.1667, 0.1667, 0.2332], ["N", 0.3333, 0.5, 0.2332], ["N", 0.5, 0.8333, 0.2332], ["N", 0.5, 0.3333, 0.2332], ["N", 0.6667, 0.6667, 0.2332], ["N", 0.8333, 1.0, 0.2332], ["N", 0.6667, 0.1667, 0.2332], ["N", 0.8333, 0.5, 0.2332], ["N", 0.0, 0.8333, 0.2332], ["N", 1.0, 0.3333, 0.2332], ["H", 0.3333, 1.0, 0.2548], ["H", 0.1667, 0.1667, 0.2548], ["H", 0.3333, 0.5, 0.2548], ["H", 0.5, 0.8333, 0.2548], ["H", 0.6667, 0.6667, 0.2548], ["H", 0.6667, 0.1667, 0.2548], ["H", 0.8333, 0.5, 0.2548], ["H", 0.0, 0.8333, 0.2548], ["H", 1.0, 0.3333, 0.2548], ["Al", 0.4777, 0.6477, 0.7113], ["O", 0.345, 0.2008, 0.8365], ["Al", 0.2223, 0.8027, 0.842], ["O", 0.9334, 0.1941, 0.8104], ["O", 0.2049, 0.544, 0.705], ["Sm", 0.2189, 0.1961, 0.6565], ["O", 0.1675, 0.8861, 0.8682], ["Sm", 0.2295, 0.544, 0.8617], ["O", 0.9924, 0.8581, 0.7823], ["O", 0.6485, 0.2984, 0.9033], ["O", 0.0229, 0.5395, 0.9629], ["Sm", 0.261, 0.7625, 0.7192], ["O", 0.497, 0.8961, 0.7889], ["O", 0.998, 0.9931, 0.965], ["O", 0.8212, 0.6642, 0.8471], ["Al", 0.9203, 0.077, 0.8375], ["O", 0.1065, 0.1292, 0.699], ["O", 0.6598, 0.7073, 0.7132], ["O", 0.6382, 0.8815, 0.6344], ["O", 0.3123, 0.9594, 0.8186], ["O", 0.7645, 0.157, 0.8818], ["O", 0.4411, 0.7385, 0.7378], ["Sm", 0.8661, 0.5922, 0.7033], ["O", 0.6893, 0.3132, 0.9625], ["Al", 0.9374, 0.227, 0.894], ["O", 0.0865, 0.9902, 0.9147], ["O", 0.7028, 0.8254, 0.7681], ["O", 0.3424, 0.1265, 0.6302], ["Sm", 0.7934, 0.7831, 0.8089], ["O", 0.6193, 0.5591, 0.7994], ["Al", 0.927, 0.0736, 0.7069], ["Sm", 0.1761, 0.0965, 0.8727], ["Al", 0.064, 0.5647, 0.7844], ["O", 0.2019, 0.4034, 0.8264], ["O", 0.0238, 0.0083, 0.6316], ["O", 0.1467, 0.8252, 0.6292], ["Al", 0.4528, 0.1321, 0.8275], ["O", 0.0359, 0.0147, 0.83], ["O", 0.1686, 0.3496, 0.6341], ["Al", 0.5114, 0.8352, 0.9474], ["O", 0.0634, 0.6311, 0.7512], ["O", 0.7532, 0.8366, 0.8842], ["O", 0.6147, 0.5573, 0.8981], ["O", 0.3601, 0.6901, 0.9613], ["Al", 0.7362, 0.0494, 0.6544], ["Sm", 0.7092, 0.1346, 0.7921], ["O", 0.2998, 0.1548, 0.9604], ["O", 0.8905, 0.6807, 0.9029], ["O", 0.4818, 0.7142, 0.6773], ["O", 0.8101, 0.9897, 0.6792], ["O", 0.9165, 0.5529, 0.8018], ["O", 0.4122, 0.465, 0.7178], ["O", 0.6728, 0.3425, 0.6332], ["O", 0.1996, 0.7007, 0.8066], ["O", 0.8867, 0.1567, 0.9289], ["Al", 0.0279, 0.6881, 0.947], ["O", 0.3218, 0.8358, 0.6739], ["O", 0.6649, 0.8362, 0.9609], ["O", 0.3387, 0.3202, 0.9081], ["O", 0.9253, 0.9373, 0.7266], ["Sm", 0.6737, 0.1471, 0.9309], ["O", 0.3569, 0.7795, 0.8559], ["O", 0.7784, 0.3834, 0.8469], ["Al", 0.0387, 0.7774, 0.7555], ["Sm", 0.7074, 0.4439, 0.7741], ["Sm", 0.1804, 0.0499, 0.7938], ["Sm", 0.177, 0.5133, 0.9332], ["Sm", 0.4099, 0.4134, 0.8169], ["O", 0.3567, 0.5844, 0.9042], ["O", 0.691, 0.1599, 0.6727], ["Al", 0.7633, 0.6861, 0.8802], ["O", 0.44, 0.2914, 0.6775], ["Sm", 0.1701, 0.3676, 0.7336], ["O", 0.0859, 0.8201, 0.7192], ["O", 0.5503, 0.1052, 0.8525], ["O", 0.803, 0.3139, 0.7648], ["O", 0.2433, 0.8984, 0.7634], ["O", 0.4288, 0.5157, 0.8567], ["O", 0.1221, 0.6885, 0.917], ["O", 0.4519, 0.9582, 0.6315], ["O", 0.3254, 0.6658, 0.6299], ["O", 0.8632, 0.6627, 0.9605], ["O", 0.2042, 0.3495, 0.9604], ["Al", 0.8895, 0.553, 0.8384], ["O", 0.8403, 0.6669, 0.7478], ["Al", 0.5662, 0.3941, 0.6512], ["Sm", 0.7457, 0.2323, 0.7194], ["O", 0.9922, 0.1377, 0.8719], ["Al", 0.144, 0.0008, 0.9487], ["Al", 0.0132, 0.8522, 0.6449], ["O", 0.7454, 0.9472, 0.8306], ["Al", 0.781, 0.7865, 0.7401], ["O", 0.8482, 0.7205, 0.6296], ["Al", 0.3012, 0.9556, 0.6487], ["Al", 0.0565, 0.7322, 0.8876], ["Al", 0.5297, 0.4118, 0.7049], ["Al", 0.3262, 0.8589, 0.7902], ["O", 0.8353, 0.1881, 0.6311], ["O", 0.5771, 0.9166, 0.915], ["O", 0.664, 0.5196, 0.6785], ["O", 0.8901, 0.4226, 0.6834], ["Al", 0.06, 0.9402, 0.7002], ["O", 0.204, 0.2581, 0.7793], ["O", 0.5184, 0.9867, 0.9633], ["Sm", 0.8463, 0.936, 0.9263], ["O", 0.4973, 0.4507, 0.9595], ["Sm", 0.6997, 0.7401, 0.6631], ["Sm", 0.1499, 0.5171, 0.6577], ["Sm", 0.6936, 0.4793, 0.9325], ["Al", 0.4419, 0.8081, 0.6512], ["Al", 0.4381, 0.4921, 0.8927], ["O", 0.924, 0.7997, 0.6787], ["O", 0.6589, 0.0374, 0.7462], ["Al", 0.0995, 0.3143, 0.7981], ["O", 0.1074, 0.4382, 0.7745], ["O", 0.5497, 0.2214, 0.7978], ["Al", 0.8096, 0.3231, 0.6511], ["O", 0.0581, 0.6348, 0.8562], ["O", 0.5178, 0.4964, 0.6318], ["O", 0.1508, 0.8532, 0.9627], ["O", 0.1776, 0.9744, 0.671], ["O", 0.058, 0.4025, 0.8939], ["Al", 0.3339, 0.3193, 0.9451], ["Sm", 0.5879, 0.908, 0.8674], ["Al", 0.6861, 0.253, 0.87], ["O", 0.6451, 0.3873, 0.7267], ["O", 0.9632, 0.4675, 0.6313], ["O", 0.9482, 0.2268, 0.7208], ["Al", 0.5734, 0.8663, 0.7589]]}, "definitions": "The barrier for holes is the channel's valence edge less the insulator's, and that for electrons is the insulator's conduction edge less the channel's. By our own rule, the glass's valence edge passes over one filled level for every 20 anions, which in oxides usually puts it 0.2 to 0.7 eV under the highest, and with nitrogen can put it further. Its conduction edge passes over up to as many empty levels that are spread over fewer than ten atoms.", "run_times": ["r²SCAN and HSE06 on the channel's crystal in our DFT code (4 atoms): 11 s on 16 vCPUs (Intel Xeon).", "melt, quench and vibrations of the glass with PET-MAD, 6 runs (110 atoms): 822 to 924 s each on 4 vCPUs (Intel Xeon).", "r²SCAN relaxation of the glass in our DFT code, 6 runs (110 atoms): 108 to 467 s each on 16 vCPUs (AMD EPYC, Intel Xeon).", "levels of the glass in our DFT code, once with HSE06 and twice with dielectric-dependent PBE0, 6 runs (110 atoms): 284 to 416 s each on 16 vCPUs (Intel Xeon).", "melt and quench of the insulator on the channel with PET-MAD, 10 runs (297 atoms): 1,193 to 1,898 s each on 16 vCPUs (AMD EPYC).", "r²SCAN relaxation of the stack in our DFT code, 10 runs (387 atoms): 485 to 856 s each on 16 vCPUs (AMD EPYC, Intel Xeon)."]}